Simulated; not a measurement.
{"formula": "Ti3Mn4Si4", "space_group": "Immm", "property": "magnetic moments under pressure", "method": {"name": "r²SCAN, from cells of slightly less and more volume with the shape and atoms relaxed, at 0 K", "program": "dft", "known_error": "In our tests of r²SCAN on three strongly magnetic metals, the net moment's fall with pressure was within 12% of the measured one in two of them, but three times too small in YFe₂, and in 29 crystals whose d ln m/d ln V was 1 or more, another meta-GGA found no magnetic order in half, and typically differed by a factor of two in the rest."}, "notes": ["r²SCAN can give V, Cr or Mn moments that are too large, or that the real metal lacks, and may then make it far too soft. In one test, on ten metals in which a third or more of the atoms were of those elements and had at least 1 μB, three bulk moduli were 24 to 43% below the measured ones, and the rest within 18%.", "The remaining notes are on the crystal's structure and ground state.", "r²SCAN can give a metal moments that are too large, or that the real one lacks, and can choose the wrong order."], "values": {"log_moment_slope_with_log_volume": 1.82, "hydrostatic_bulk_modulus_GPa": 140}, "structure": {"cell": {"a": 3.57, "b": 6.74, "c": 12.589}, "sites": [["Ti", "2a", 0, 0, 0], ["Ti", "4j", 0.5, 0, 0.3784], ["Mn", "8l", 0, 0.3033, 0.3255], ["Si", "4h", 0, 0.185, 0.5], ["Si", "4i", 0, 0, 0.2259]], "relaxed_in": "r²SCAN", "starting_structure": "a guess, made by putting other elements into a known structure and scaling its cell"}, "ground_state": {"method": "r²SCAN", "program": "dft", "energy_above_hull_meV_per_atom": 90, "magnetic_order": "antiferromagnetic"}, "notes_on_the_results": {"notes": ["With 2% less and more volume (steps of 0.02 in ln V), and the shape and atoms relaxed, in the same magnetic order, the pressure changes by +2.95 and −2.66 GPa, which is a bulk modulus of 140 GPa. Each 1% of volume changes a by 0.38%, b by 0.31% and c by 0.31%.", "The integral of the spin density's size, which is 1.07 μB per atom, changes by −3.61% when squeezed and by +3.68% when stretched, so d ln m/d ln V is 1.82."]}, "run_times": {"this_property": ["r²SCAN relaxation in a fixed cell, 8 runs (22 atoms, 300 k-points, spin-polarised): from 58 s to 2.7 min (both of those: 2 steps) on 16 vCPUs (Intel Xeon), summing to 13 min."]}}